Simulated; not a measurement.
{"formula": "SrPd2Au4", "space_group": "I4/mmm", "property": "optical response and colour of a metal", "method": {"name": "r²SCAN", "program": "dft", "known_error": "In our tests on 21 metals, its reflectance near 633 nm missed the measured one by 4 percentage points in the median, but by 19 to 28 in copper, TiN and AuAl₂, and in an earlier test by 38 in VN."}, "notes": ["The spectrum is that of independent particles, without local fields or spin–orbit coupling. The free electrons' damping isn't calculated, but taken as 0.1 eV. The transitions between bands are smeared by 0.1 eV, and their lifetimes, which would smooth peaks and dips, are left out.", "A reflectance is a flat surface's at normal incidence, and the colour is that of its mirror reflection in daylight. They and ε are means over polarisations. The film is free-standing and has that mean ε, and the sunlight is AM1.5G. The sphere is far smaller than the wavelength, and a value for a range is a mean over photon energy.", "r²SCAN puts the filled d bands of Au too high, so any transitions from them begin too low, in a true metal by some tenths of an eV.", "The lowest plasmon is taken as the first energy at which ε₁ rises through zero with an ε₂ under 2, or under 5 if that zero is sharp."], "values": {"unscreened_plasma_energy_of_free_electrons_eV": 3.83, "least_unscreened_plasma_energy_over_polarisations_eV": 3.06, "polarisation_of_plasmon_and_onset": "across c", "lowest_plasmon_eV": null, "interband_onset_eV": null, "reflectance_percent": {"450 nm": 50, "550 nm": 53, "633 nm": 59, "650 nm": 59}, "permittivity_at_633_nm": {"ε1": -5.1, "ε2": 19}, "interband_ε2": {"0.5 eV": 39, "0.75 eV": 46, "1 eV": 41, "1.25 eV": 33, "1.5 eV": 24, "2 eV": 18, "3 eV": 11, "5 eV": 4.9}, "plasmonic_quality_−ε1/ε2_at_633_nm": 0.27, "colour_CIELAB": {"L*": 78, "a*": 4, "b*": 4, "C*": 6}, "sunlight_absorbed_by_an_opaque_piece_percent": 41, "daylight_through_a_10_nm_film_percent": 29, "width_of_hyperbolic_range_eV": 0.0, "absorption_of_a_small_sphere_in_water_um2_per_um3": {"400 to 700 nm": 19, "700 to 1350 nm": 5.0}, "mean_interband_ε2_from_800_to_2500_nm": 38}, "structure": {"cell": {"a": 7.03, "c": 5.431}, "sites": [["Sr", "2a", 0, 0, 0], ["Pd", "4d", 0, 0.5, 0.25], ["Au", "8h", 0.3024, 0.3024, 0]], "relaxed_in": "r²SCAN", "starting_structure": "a calculated one from the Alexandria database"}, "ground_state": {"method": "r²SCAN", "program": "dft", "energy_above_hull_meV_per_atom": 20, "magnetic_order": "none"}, "notes_on_the_results": {"notes": ["The free electrons' plasma energy is 3.83 eV (4.2 across c and 3.1 along c). The plasmon is given for light polarised across c, where the crystal conducts best. That polarisation's ε₁ first rises through zero at 7.10 eV, but with an ε₂ of 3.4 that is too damped to count as a plasmon. With such a loss a zero counts only if its width is under a fifth of its energy, and this one's width is 3.81 eV. That polarisation has no plasmon up to 24 eV.", "Up to 8 eV, the mean ε₂ of the transitions between bands has a local peak of 46 at 0.8 eV. For light polarised across c, the ε₂ of the transitions between bands is already over 1 at 0.3 eV, the lowest energy that is looked at, so no onset is given.", "At 633 nm, depending on the polarisation, it reflects 58% across c and 60% along c, a contrast of 2 points.", "The absorption of a small sphere of it in water has no strong, clear peak between 0.5 and 5 eV, but rises to 88 μm² per μm³ by 5 eV. The sphere's plasmon needs ε₁ near −3.5 and a small ε₂.", "From 0.46 eV to 1.78 eV, ε₁ is negative for one polarisation and positive for another, and that is the widest of several such stretches. But to count as hyperbolic it has to be larger in size than ε₂ in both, and no such range is 0.05 eV wide. Within that stretch it comes nearest at 1.16 eV, where ε is −14 + 38i across c and 14 + 37i along c."]}, "run_times": {"this_property": ["r²SCAN single point with independent-particle optics (7 atoms, 8×8×8 k-mesh, 55 empty bands): 14 min on 4 vCPUs (AMD EPYC)."]}}